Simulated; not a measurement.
{"title": "Selective deposition: a molecule's loss from a full layer of MeSO₃H [methanesulfonic acid] on amorphous HfO₂ with 6.7 OH per nm², by heat", "notation": "A star marks what is bound to the surface. Where an atom or a bond is called the face's, it may be the layer's.", "scope": "Only a few sorts of loss were searched, and “the by-product” is whatever leaves the layer. The molecule's going back as it came isn't among them. A step that takes a proton of the face's was tried only for a molecule with one nearby. No other isomer of what leaves was searched.", "series": [{"series": "Selective deposition: a molecule's loss from a layer of MeSO₃H [methanesulfonic acid] on each surface, by heat", "what_changes": "the surface"}, {"series": "Selective deposition: a molecule's loss from a layer of each inhibitor on amorphous HfO₂ with 6.7 OH per nm², by heat", "what_changes": "the inhibitor"}], "method": {"slab": "The slab was cut from a glass that the learned potential PET-MAD-S 1.6 quenched from the melt, and that r²SCAN+rVV10 relaxed to zero stress. Its lower part is held, and carries three split water molecules. That potential placed the water, and annealed the slab, and r²SCAN+rVV10 then chose among several forms. It carries a layer of CH₃SO₃ from MeSO₃H, held by O–Hf bonds, in place of some of the face's OH (MeSO₃H + OH* → CH₃SO₃* + H₂O), with 5 in the cell, or 4.2 per nm². Learned potentials proposed that packing, and it's full by our own criterion. For each sort of loss up to three molecules were tried, from the half that the potential finds better held (or the nearest pairs, for a disulfide), and the easiest is given. A weaker one may go sooner, and the last ones later. For this record DFT relaxed all but the 49 held atoms of the slab's 135 (Hf₂₈C₅H₂₄S₅O₇₃), in a periodic cell of 11.05 by 10.82 Å at 92° (1.19 nm²) that is 30 Å high.", "dft": "Plane-wave PAW DFT, with a cutoff of 540 eV (around which the plane waves fade out), the Γ point alone, Gaussian smearing of 0.01 eV and a dipole correction. Each gas is one molecule in a box, at the same cutoff. Structures were converged on r²SCAN+rVV10's own forces, to 0.03 eV/Å unless a doubt says otherwise, by our optimiser, in which a learned potential only chooses the next point. Each energy is then a single point with a search for lower electronic states, magnetic ones included. The values in HSE06-D3(BJ), optB88-vdW, rev-vdW-DF2 and ωB97M-V are such single points on r²SCAN+rVV10's structures, and not those methods' own minima or saddles.", "search_for_reactions": "The sorts of reaction were chosen by rule, from the molecule's groups and the face's sites. Each was searched with the potential PET-MAD (PET-MAD-S 1.6, learned from r²SCAN without spin), with D3(BJ) added, from many conformers at a few sites of each kind, by climbing from half-made bonds and by driving them. DFT followed the likeliest paths of the likeliest sorts, going by their tops and by how firmly their products are held. A product is its own path's, where one was joined, and a lower one may lie at another site. A saddle has a negative curvature in DFT, and was followed down on both sides. No barrier was searched for between the layer and a path's own start. A lower path, or another reaction altogether, may exist.", "warnings": "The optimiser's points go through the program's interface for dynamics, which can warn of a trajectory's energy whenever the search jumps to an unrelated structure. A real change of electronic state at a given structure shows against its single point, and is then listed as a doubt.", "states": "All of these are r²SCAN+rVV10's, unless a key names another method. An atom's number is its place in the cell, and a bonded neighbour is any atom within about 1.3 times the sum of the covalent radii, which at a saddle can be a mere contact. An imaginary wavenumber is from DFT's curvature along a direction that the optimiser's model gave, so its size is a lower limit. A slab's gap and edges are those of the whole thin slab at its k-points, surface states and underside included, so they aren't the material's own. The dipole is the whole cell's, and is positive where its positive end is on top. Lists of vibrations hold the other atoms still, and so can give a smaller imaginary one. Positions are those of the molecule and the atoms that hold it, with the vacuum along +z."}, "known_errors": ["This method's transition states missed our check against measurements: r²SCAN+rVV10 put 18 of 19, mostly of small molecules on silicon and metals, lower against the gas than experiments do, and was off by 0.38 eV on average (76% of their mean size, or 3.7 decades in a rate at 250 °C), and rev-vdW-DF2 by 0.30 eV (59%). A second check judged r²SCAN+rVV10's mean errors by pass marks that we fixed beforehand. Its measurements are mostly of small molecules, and its desorptions mostly of weakly bound ones, near 200 K. The 55 free-energy barriers to desorption from metals were 22% off, mostly too high, which passes, but is no better than guessing one value for all (rev-vdW-DF2 was 30% off, mostly too low, and misses). Without Au and Ag r²SCAN+rVV10's error is 32%, which would miss. The 31 on bare oxides and graphite were 18% off, which passes (rev-vdW-DF2 was 29% off, and misses). The 20 prefactors of desorption were 1.5 decades off, mostly too high, which only just passes, but is no better than guessing one value for all. The 16 free-energy barriers to a first reaction on metals were 26% off, mostly too low, which misses (rev-vdW-DF2 was 26% off, mostly too low, and misses). The 14 free-energy barriers to a layer's decomposition on metals were 51% off, mostly too high, which misses, and is no better than guessing one value for all (rev-vdW-DF2 was 50% off, and misses). The worst was four times too high, in a perfect layer that left its fragments no free site, and 3 more layers gave no value. The 10 chances that a precursor reacts at a collision were 4.2 decades off, too high in 8, which misses, and is no better than guessing one value for all (rev-vdW-DF2 was 4.0 decades off, too high in 8, and misses). About half of those references are our estimates from the dose that saturates a face, whereas the calculation is for its best site. The 12 chances that H₂ or CH₄ reacts at a collision with a metal were 1.6 decades off, too high in 12, which passes (rev-vdW-DF2 was 1.0 decades off, too high in 10, and passes). The 43 full layers' densities were 27% off, which misses. On metals the outcome was right for 42 of 43 molecules that react on heating, and 18 of 27 that leave whole, which misses. Another 5 of its slowest cases hadn't ended. No rate was checked for a precursor of Mo, Ru or Hf, on a native oxide, or for any precursor on a layer.", "Outside the rates, energies are electronic ones, extrapolated to no smearing, with no zero-point, thermal or entropy terms and no spin–orbit coupling. They hold for this slab and coverage, and the slab's size wasn't varied for this case.", "The layer is one small, perfect patch, and its neighbours' rearranging adds noise to every energy. A molecule beside a gap, a step or an earlier loss may go much sooner. One that has made further bonds to the face or to its neighbours, which this layer leaves out, may go much later.", "These are calculated steps on ideal slabs, and no forecast of whether or where a film grows, even where the methods agree. A rule that we built on such steps called 22 of 50 published cases of selective deposition rightly (44%), where always saying “no selectivity” gets 25."], "doubts": ["This is one patch of 1.2 nm² of one glass, whose sites differ from each other and from other patches'.", "Some of these results are doubtful; see the notes after them."], "reactions": [{"sort": "leaving with a proton of the face's", "equation": "CH₃O₃S* + H* → MeSO₃H", "outcome": "DFT joined no sound path from the reactants to the product. A further search near the proposed top found a saddle.", "doubts": ["Some of these results are doubtful; see the notes after them."], "values": [{"quantity": "energy of the highest saddle, from the surface before it", "eV": {"r²SCAN+rVV10": 1.34, "HSE06-D3(BJ)": 1.3, "optB88-vdW": 1.13, "rev-vdW-DF2": 1.15, "ωB97M-V": 1.39}, "agreement": "The slab's 5 methods with dispersion agree on the sign, and span 0.26 eV, or 19% of r²SCAN+rVV10's value."}, {"quantity": "reaction energy with the by-product in the gas, from the surface before it", "eV": {"r²SCAN+rVV10": 2.39, "HSE06-D3(BJ)": 2.38, "optB88-vdW": 2.21, "rev-vdW-DF2": 2.01, "ωB97M-V": 2.52}, "agreement": "The slab's 5 methods with dispersion agree on the sign, and span 0.51 eV, or 21% of r²SCAN+rVV10's value."}], "states": [{"state": "the saddle", "lengths_Å": {"H94–O98": 0.98, "O93–H94": 2.44, "O99–Hf55": 5.29, "O100–Hf70": 2.38}, "imaginary_wavenumber_per_cm": 248, "bonded_neighbours_Å": {"Hf55": "O93 1.94, O80 2.00, O71 2.13, O51 2.15, O132 2.18, O108 2.34, S129 2.99", "Hf70": "O93 1.98, O56 2.01, O79 2.07, O61 2.08, O67 2.20, O100 2.38", "O93": "Hf55 1.94, Hf70 1.98", "H94": "O98 0.98", "O98": "H94 0.98, S97 1.58", "O99": "S97 1.42", "O100": "S97 1.45, Hf70 2.38"}, "bader_charges_e": {"Hf55": 2.72, "Hf70": 2.7, "O93": -1.28, "H94": 0.64, "O98": -1.28, "O99": -1.36, "O100": -1.41}, "gap_eV": {"r²SCAN+rVV10": 4.32, "HSE06-D3(BJ)": 5.4}, "dipole_e_Å": 0.48}, {"state": "the surface after the step", "is": "a minimum", "bonded_neighbours_Å": {"Hf55": "O80 1.95, O93 1.97, O71 2.12, O132 2.19, O51 2.25, O108 2.33, S129 3.04", "Hf70": "O93 1.95, O56 2.01, O61 2.04, O79 2.07, O67 2.16", "O93": "Hf70 1.95, Hf55 1.97"}, "bader_charges_e": {"Hf55": 2.73, "Hf70": 2.67, "O93": -1.29}, "gap_eV": {"r²SCAN+rVV10": 4.36, "HSE06-D3(BJ)": 5.48}, "band_edges_from_the_vacuum_eV": {"r²SCAN+rVV10": {"highest_filled": -5.65, "lowest_empty": -1.28}, "HSE06-D3(BJ)": {"highest_filled": -6.32, "lowest_empty": -0.85}}, "dipole_e_Å": 0.51, "other_bonds_since_the_reactants": "Hf78–O80 parted"}], "vibrations_at_its_top": {"method": "r²SCAN+rVV10, harmonic, with imaginary wavenumbers written as negative", "moving_atoms": "CH4O4S", "zero_point_energy_less_the_reactants_eV": -0.04, "wavenumbers_per_cm": [3558, 3166, 3146, 3044, 1446, 1434, 1386, 1337, 1182, 1154, 987, 977, 858, 756, 751, 526, 506, 476, 357, 319, 305, 272, 240, 174, 139, 104, 98, 65, 30, -252]}, "positions_Å": {"the saddle": "O51 3.68 2.82 16.01; Hf55 4.56 4.55 16.93; O56 6.68 6.86 13.46; O61 8.17 4.77 14.69; O67 7.89 8.70 14.88; Hf70 7.40 6.59 15.32; O71 6.04 3.03 17.11; O79 9.44 6.78 15.62; O80 3.24 5.30 15.62; O93 6.05 5.70 16.45; H94 7.80 5.27 18.09; C96 9.68 7.50 18.74; S97 7.94 7.31 18.74; O98 7.74 5.76 18.93; O99 7.36 7.94 19.87; O100 7.48 7.71 17.42; H101 10.06 7.20 19.72; H102 9.89 8.55 18.56; H103 10.10 6.89 17.95; O108 4.48 3.55 19.04; S129 2.13 5.38 18.47; O132 3.57 5.76 18.45", "the surface after the step": "O51 3.67 2.98 15.99; Hf55 4.64 4.77 16.95; O56 6.67 6.86 13.43; O61 8.20 4.77 14.64; O67 7.86 8.66 14.94; Hf70 7.45 6.56 15.26; O71 6.05 3.20 16.98; O79 9.46 6.78 15.66; O80 3.45 5.60 15.63; O93 6.16 5.98 16.60; O108 4.63 3.75 19.04; S129 2.15 5.55 18.51; O132 3.59 5.93 18.47"}, "notes_on_the_results": {"doubts": ["Its saddle is that of one stage of the reaction, and wasn't joined to the reactants and the product, so a higher one may lie on the way."]}}], "rates": {"about": "Rates are by transition-state theory, from each named method's energies on r²SCAN+rVV10's structures, with a value for each temperature. The spread is the range of the methods' logarithms. rev-vdW-DF2 and optB88-vdW are close kin, so their agreement shows little. Gases are ideal, with their translation, rigid rotation, symmetry number and spin. Calculated vibrations are r²SCAN+rVV10's harmonic ones, of the whole molecule and of the surface's light atoms that it engages. A small imaginary one counts as real, and any under 50 cm⁻¹ is raised to that. Every site is taken to cover 0.2 nm², to match the calculated one, to ignore its neighbours and to trap each molecule that strikes it while it's empty. Desorption follows from that by detailed balance. “At once” marks a constant over kT/h, about 10¹³ s⁻¹, where this theory fails and no spread is given. A reaction's rate is how fast an unreacted site is converted for good, if that were its only reaction. A layer's group that leaves as a molecule counts as lost only once it's in the gas. Tunnelling, other conformers and a weakly bound molecule's free gliding are left out, so the spread isn't the whole error. These are single steps on an ideal face, and not rates of growth.", "celsius": [150, 250, 350, 450], "reactions": [{"equation": "CH₃O₃S* + H* → MeSO₃H", "vibrations": "calculated", "over_its_transition_state": {"log10_prefactor_per_second_at_250_C": 14.0, "arrhenius_activation_energy_eV_at_250_C": {"r²SCAN+rVV10": 1.34, "rev-vdW-DF2": 1.15, "optB88-vdW": 1.14, "HSE06-D3(BJ)": 1.3, "ωB97M-V": 1.4}, "log10_rate_constant_per_second": {"r²SCAN+rVV10": [-2.0, 1.1, 3.2, 4.7], "rev-vdW-DF2": [0.3, 2.9, 4.7, 6.0], "optB88-vdW": [0.5, 3.1, 4.8, 6.1], "HSE06-D3(BJ)": [-1.5, 1.5, 3.5, 5.0], "ωB97M-V": [-2.6, 0.6, 2.7, 4.3], "spread": [3.1, 2.5, 2.1, 1.8]}}, "log10_rate_per_site_per_second": {"r²SCAN+rVV10": [-8.7, -3.5, 0.1, 2.6], "rev-vdW-DF2": [-4.2, 0.2, 3.1, 5.2], "optB88-vdW": [-6.6, -1.7, 1.5, 3.9], "HSE06-D3(BJ)": [-8.6, -3.4, 0.1, 2.7], "ωB97M-V": [-10.2, -4.7, -1.0, 1.7], "spread": [6.0, 4.9, 4.1, 3.5]}}]}, "notes_on_the_results": {"doubts": ["The layer is crowded, in that its weakest molecule gains 0.9 eV less than a lone one in r²SCAN+rVV10. Any one molecule's loss can relieve that, so a fast loss may only thin the layer."]}, "run_times": ["r²SCAN+rVV10 relaxation, with the learned potential PET-MAD choosing the steps, 2 runs (126 to 135 atoms): 76 to 80 s each on 16 vCPUs (AMD EPYC).", "r²SCAN+rVV10 single point, with a search for lower electronic states, 4 runs (126 to 135 atoms): 166 to 206 s each on 16 vCPUs (AMD EPYC, Intel Xeon).", "search for the step's paths with the learned potential PET-MAD and D3(BJ) (135 atoms): 6,549 s on 32 vCPUs (AMD EPYC).", "r²SCAN+rVV10 search for saddles and their ends in the DFT code, with the learned potential PET-MAD choosing the steps (135 atoms): 1,293 s on 16 vCPUs (AMD EPYC).", "search for the lowest product with the learned potential PET-MAD and D3(BJ) (135 atoms): 510 s on 32 vCPUs (AMD EPYC).", "r²SCAN+rVV10 relaxation of a molecule in the DFT code, with the learned potential PET-MAD choosing the steps (9 atoms): 43 s on 8 vCPUs (Intel Xeon).", "r²SCAN+rVV10 single point of a molecule in the DFT code, with a search for lower electronic states (9 atoms): 77 s on 8 vCPUs (Intel Xeon).", "r²SCAN+rVV10 search near a path's top in the DFT code, with the learned potential PET-MAD choosing the steps (135 atoms): 993 s on 16 vCPUs (AMD EPYC).", "rev-vdW-DF2 single point, with a search for lower electronic states, 3 runs (126 to 135 atoms): 76 to 91 s each on 16 vCPUs (AMD EPYC).", "optB88-vdW single point, with a search for lower electronic states, 3 runs (126 to 135 atoms): 84 to 92 s each on 16 vCPUs (AMD EPYC).", "HSE06-D3(BJ) single point, with a search for lower electronic states, 3 runs (126 to 135 atoms): 23 to 26 s each on one H200.", "ωB97M-V single point, with a search for lower electronic states, 3 runs (126 to 135 atoms): 40 to 65 s each on one H200.", "rev-vdW-DF2 single point of a molecule in the DFT code, with a search for lower electronic states (9 atoms): 38 s on 8 vCPUs (Intel Xeon).", "optB88-vdW single point of a molecule in the DFT code, with a search for lower electronic states (9 atoms): 40 s on 8 vCPUs (Intel Xeon).", "HSE06-D3(BJ) single point of a molecule in the DFT code, with a search for lower electronic states (9 atoms): 36 s on 8 vCPUs (AMD EPYC).", "ωB97M-V single point of a molecule in the DFT code, with a search for lower electronic states (9 atoms): 96 s on 8 vCPUs (AMD EPYC).", "r²SCAN+rVV10 force constants by finite differences in the DFT code, 3 runs (126 to 135 atoms): 133 to 1,218 s each on 16 vCPUs (AMD EPYC).", "r²SCAN+rVV10 force constants by finite differences in the DFT code (9 atoms): 411 s on 8 vCPUs (AMD EPYC)."]}